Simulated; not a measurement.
{"formula": "MgTe", "space_group": "P6_3mc", "property": "point defect", "of": {"defect": "interstitial H"}, "method": {"name": "r²SCAN+rVV10 supercell at one k-point, searched from several starting structures in PBEsol, corrected for its size, and set against HSE06's band edges", "program": "VASP 6.6.1, with our DFT code for the band edges and the permittivity, and pydefect 0.10.1 for the correction", "known_error": "Hydrogen's levels were 0.07 eV from measured ones on average in eight semiconductors, though in wide gaps it came out deep where a shallow state is also seen; formation energies were 0.5 eV off for Schottky and Frenkel pairs, nearly all in halides, and a like calculation of neutral oxygen vacancies was 0.8 eV off."}, "notes": ["Charges from +1 to −1 were calculated, in a supercell of 48 atoms whose images lie 11.8 Å apart. There, at one mean-value k-point, away from Γ, VASP relaxed eleven defect structures with PBEsol, and then, with r²SCAN+rVV10, the best at each charge that the defect held. A relaxation stops, often at its first step in the second functional, once it is predicted to gain under 4 meV more in the first or 8 meV in the second, and that gain is counted. One that runs out of steps may have up to 50 meV left. The size correction (after Kumagai and Oba) uses a static permittivity of 7.1 to 7.5 by axis.", "H₂ is taken as no richer than at 1000 K and 1 bar, and all else is at 0 K.", "The remaining notes are on the crystal's structure and ground state.", "The gap in r²SCAN+rVV10 is typically 20 to 30% too narrow, by our tests.", "With spin–orbit coupling a gap in r²SCAN+rVV10 is usually too narrow, so it needn't be nearer the real one than the gap without."], "caution": "Some of these results are doubtful; see the notes after them.", "values": {"host_band_gap_eV": 3.38, "stable_charges": [1, -1], "transition_levels": [{"charges": "+1/-1", "above_valence_band_eV": 1.51, "below_conduction_band_eV": 1.86}], "formation_energy_with_fermi_level_at_valence_band_top_eV": {"+1": 0.54, "-1": 3.56}, "formation_energy_with_fermi_level_in_mid_gap_eV": 1.88, "growth_for_these_energies": {"favours_the_defect": "most", "chemical_potentials_from_elements_at_0_K_eV": {"H": -0.71}, "in_equilibrium_with": ["H₂ gas at 1000 K and 1 bar"]}}, "structure": {"cell": {"a": 4.559, "c": 7.426}, "sites": [["Mg", "2b", "1/3", "2/3", 0], ["Te", "2b", "1/3", "2/3", 0.3762]], "relaxed_in": "r²SCAN+rVV10", "starting_structure": "a measured one from the Crystallography Open Database"}, "ground_state": {"method": "r²SCAN+rVV10", "program": "our DFT code", "energy_above_hull_meV_per_atom": 0, "magnetic_order": "none"}, "notes_on_the_results": {"notes": ["Aligned by the mean electrostatic potential, HSE06's valence-band top lies 0.27 eV below r²SCAN+rVV10's, and its conduction-band bottom 0.03 eV below r²SCAN+rVV10's, whose gap is 3.14 eV with the supercell's settings. These values leave out spin–orbit coupling, which narrows the ground state's gap by 0.26 eV. Unless it is said below, a deep level stays put while those edges move, so its depth changes by that edge's shift.", "The level (+1/−1) takes more than one electron at once (negative U), and there the charge 0 lies 0.36 eV higher with its hole self-trapped (and its self-interaction taken out).", "At a charge of +1, it has 1 Te at 1.67 Å, and one Mg atom has moved 1.4 Å away from it. At a charge of −1, it has 3 Mg at 2.03 to 2.10 Å.", "The following capture's numbers are only for information, and aren't settled, since one of its two states is never stable. At a charge of 0 the defect can capture an electron from the conduction-band bottom, which frees 2.22 eV. The atoms then move, by 7.4 amu^½ Å in mass-weighted distance, and give 1.12 eV to phonons, so the emission peaks at 1.10 eV. Of that relaxation, 0.12 eV is the correction for the cell's size, mostly for the ions' polarisation beyond it. The motion and its forces are only those within the cell. By the forces that set off that motion, the phonons' mean energy is 25 meV, and so the Huang–Rhys factor is 45. That makes the band 0.39 eV wide at half its height in the cold, and 0.59 eV at 300 K. The two states' parabolas cross 0.27 eV up, which is the classical barrier to capture without light. Any error in HSE06's gap passes into these energies. This capture is at the level (0/−1), 1.16 eV above the valence-band top and 2.22 eV below the conduction-band bottom. That isn't among the levels above, since the state at a charge of 0 misses being stable by 0.36 eV where it comes nearest. In that state the hole traps itself. 48% of its orbital is on one H, with 34% in all on three Te nearby. The H's 3 bonds to Mg, of 2.03 to 2.10 Å, lengthen by between 0.36 and 0.49 Å.", "With the Fermi level at the valence-band top, the formation energy is 2.41 eV at a charge of 0. By these runs that charge is never stable.", "Only the nearest neighbours are listed, so longer bonds may be left out. HSE06 often makes so wide a gap too narrow, by a few tenths of an eV or, in the widest, by over 2 eV, so levels may lie further from one edge or both than is given, and one just inside the true gap may be missed. The edges' error also passes into the formation energies of charged states, and of those with a shallow or localised carrier."]}, "run_times": {"this_property": ["Our DFT code, r²SCAN single point, 2 runs (4 atoms): 2 s (75 k-points) and 3 s (320 k-points) on 4 vCPUs (AMD EPYC).", "Our DFT code, r²SCAN single point with band energies, 3 runs (4 atoms): from 2 s (75 k-points, bands at 3 k-points) to 5 s (75 k-points, bands at 60 k-points) on 4 vCPUs (AMD EPYC), summing to 10 s.", "Our DFT code, HSE06 single point with band energies (4 atoms, 48 k-points, bands at 3 k-points): 14 s on 16 vCPUs (Intel Xeon).", "Our DFT code, r²SCAN DFPT Γ-point phonons, permittivity and Born charges with their ground state (4 atoms, 75 k-points, 600-point k-mesh for the field's response in a reduced basis): 68 s on 4 vCPUs (AMD EPYC).", "pydefect, finite-size charge corrections, 18 runs: 2 to 3 s each on 4 vCPUs, summing to 39 s.", "Its runs, timed or not, include those on the perfect crystal, and any on an element, but not those behind its hull of competing phases."]}}